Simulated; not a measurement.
{"formula": "Ni23B6", "space_group": "Fm-3m", "property": "orbital make-up of the electronic states", "method": {"name": "r²SCAN, with Löwdin's projections of the states", "program": "our DFT code", "known_error": "In our tests on 61 crystals, our DFT code and VASP agreed within 0.05 eV on a centre and 1 point on a share nine times in ten, but another choice of orbitals often changes a share by 10 to 60% of itself, and typically moves a centre by 0.1 eV, or by 0.3 for an early metal's d and 0.7 for a metal's p."}, "notes": ["Our DFT code projects the states on free atoms' orbitals, made orthogonal by Löwdin's method, and our own script averages over energy, so counts and shares are approximate.", "A shell's centre is the mean energy of the middle 80% of its filled states, over all its element's atoms, and its marks are the means around their 10% and 90% points. Its count includes its share of the bonds, so a formally empty shell has one too.", "Energies are from the Fermi level, and states are counted down to −12 eV, or −17 for B 2p. A shell may have gaps between its marks, so its centre is a mean and needn't be a level. Weight in a distant band can pull a mark far out, and the centre too.", "Densities of states are of both spins, and are converged to about 5%, except beside narrow peaks and in dips. Those at the Fermi level are averaged over about 0.1 eV, so beside a steep edge they take in its tail.", "The rest of the states lies in shells that aren't named, such as most elements' outer s, or in no orbital, as between the atoms. Most metals' empty p shells aren't projected on, so their neighbours' counts and shares take in part of that weight.", "The remaining notes are on the crystal's structure and ground state.", "r²SCAN can give a metal moments that are too large, or that the real one lacks, and can choose the wrong order."], "caution": "The crystal's structure or ground state is in some doubt; see the notes after the results.", "values": {"filled_shells": {"Ni 3d": {"electrons_per_atom": 8.8, "centre_eV": -2.17, "lower_mark_eV": -4.3, "upper_mark_eV": -0.5}, "B 2p": {"electrons_per_atom": 2.8, "centre_eV": -4.89, "lower_mark_eV": -6.8, "upper_mark_eV": -2.5}}, "states_at_the_fermi_level_per_eV_per_atom": 0.74, "mean_states_per_eV_per_atom_in_ranges_from_the_fermi_level": {"−1.5 to 0 eV": 1.79, "−0.3 to 0 eV": 1.09, "0 to 0.3 eV": 0.65, "0 to 1.5 eV": 0.45}, "shares_at_the_fermi_level_percent": {"Ni 3d": 88, "B 2p": 4, "the rest": 7}, "states_at_the_fermi_level_per_eV_per_atom_of_its_element": {"Ni 3d": 0.82, "B 2p": 0.15}}, "structure": {"cell": {"a": 10.337}, "sites": [["Ni", "4a", 0, 0, 0], ["Ni", "8c", 0.25, 0.25, 0.25], ["Ni", "32f", 0.3816, 0.3816, 0.3816], ["Ni", "48h", 0, 0.1692, 0.1692], ["B", "24e", 0.2736, 0, 0]], "relaxed_in": "r²SCAN", "starting_structure": "a calculated one from the Materials Project"}, "ground_state": {"method": "r²SCAN", "program": "our DFT code", "energy_above_hull_meV_per_atom": 29, "magnetic_order": "antiferromagnetic"}, "notes_on_the_results": {"notes": ["Within 1.5 eV of the Fermi level the density of states, per eV and atom and averaged over about 0.1 eV, is highest (2.34) at −1.00 eV. Within 1.5 eV of the Fermi level it is lowest (0.20) at +1.20 eV.", "The remaining notes are on the crystal's structure and ground state.", "In its magnetic order, a distortion shifts atoms by up to 0.03 Å, which is averaged out in the structure that is given."]}, "run_times": {"this_property": ["Our DFT code, r²SCAN single point with density of states (58 atoms, 6×6×6 k-mesh, 11×11×11 k-mesh for the density of states, spin-polarised): 26 min on 16 vCPUs (AMD EPYC)."]}}